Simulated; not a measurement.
{"formula": "NbSbF10", "space_group": "P-1", "property": "spin–orbit splittings at the band edges", "method": {"name": "r²SCAN with spin–orbit coupling", "program": "dft", "known_error": "In our tests on 11 semiconductors with no atom heavier than tellurium, r²SCAN's split-off energies were typically 5% under the measured ones (in Carrier and Wei, arXiv:cond-mat/0403409), while its gaps are usually too narrow, and its spin splittings have had only one test against measurement (Sakano et al., arXiv:1205.3005)."}, "notes": ["The bands, and so the gap, were made self-consistent with spin–orbit coupling, with no atom moved.", "The crystal has an inversion, which with time reversal keeps every level twofold, so no band's spins are split.", "The remaining notes are on the crystal's structure and ground state.", "The gap of a halide in r²SCAN+rVV10 is typically 25 to 35% too narrow, by our tests."], "structure": {"cell": {"a": 5.526, "b": 7.083, "c": 9.166, "alpha": 87.47, "beta": 74.67, "gamma": 79.65}, "sites": [["Nb", "2i", 0.1697, 0.3588, 0.2123], ["Sb", "2i", 0.4712, 0.2316, 0.6876], ["F", "2i", 0.0309, 0.1828, 0.1393], ["F", "2i", 0.0438, 0.3344, 0.417], ["F", "2i", 0.2099, 0.4644, 0.7411], ["F", "2i", 0.2139, 0.0956, 0.6862], ["F", "2i", 0.2018, 0.5356, 0.0567], ["F", "2i", 0.2581, 0.9749, 0.3565], ["F", "2i", 0.2931, 0.5946, 0.3039], ["F", "2i", 0.435, 0.1971, 0.8955], ["F", "2i", 0.4837, 0.7017, 0.5155], ["F", "2i", 0.499, 0.7568, 0.8206]], "relaxed_in": "r²SCAN+rVV10", "starting_structure": "a calculated one from the Open Quantum Materials Database"}, "values": {"r²SCAN_gap_without_the_coupling_eV": 5.46, "r²SCAN_gap_with_the_coupling_eV": 5.45, "valence_top_at": "Γ", "conduction_bottom_at": "Γ", "valence_spin_splitting_meV": 0, "valence_spin_splitting_coefficient_α_eV_Å": 0, "conduction_spin_splitting_meV": 0, "conduction_spin_splitting_coefficient_α_eV_Å": 0}, "ground_state": {"method": "r²SCAN+rVV10", "program": "dft", "energy_above_hull_meV_per_atom": 0, "magnetic_order": "none"}, "notes_on_the_results": {"notes": ["Without the coupling, neither edge is a threefold level that lies clear of the other bands, so no split-off energy is given."]}, "run_times": {"this_property": ["r²SCAN single point (24 atoms, 32 k-points): 17 s on 4 vCPUs (AMD EPYC).", "r²SCAN single point (24 atoms, 140 k-points): 15 s on 16 vCPUs (AMD EPYC).", "r²SCAN single point with band energies, 2 runs (24 atoms, 32 k-points): 8 s (bands at 7 k-points) and 21 s (bands at 130 k-points) on 16 vCPUs (AMD EPYC).", "r²SCAN+SOC single point with band energies (24 atoms, 32 k-points, with a search for the band edges over many further k-points): 25 s on 16 vCPUs (AMD EPYC).", "Together these used 20 vCPU-minutes."]}}